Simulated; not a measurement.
{"fragment": "cyclo[CCCH2CH2CCCH2CH]", "formula": "C8H7", "face": "Ir(100)", "about": "Part of a network of reactions for the thermal atomic layer deposition of Ir on itself. The slab was cut from the crystal at rev-vdW-DF2's lattice (a = 3.859 Å), and is 7.7 Å thick, with its lowest 60% of atoms held. In rev-vdW-DF2 its surface energy is 22% above that of the lowest face that was tried, (111). In rev-vdW-DF2's tests of this slab with Cl, CO and an adatom, a finer k-mesh than the energies' moved an energy of adsorption by up to 0.009 eV (0.5%), a wider cell (where the site was the same) by 0.02 eV (0.9%), and more held layers by 0.06 eV (3.3%), where the percentages are of those energies' mean size. This face is as it was cut. A real clean Ir(100) takes on a denser, nearly hexagonal top layer, which many adsorbates undo, and which wasn't calculated.", "method": "Plane-wave PAW DFT. rev-vdW-DF2 made the structures and vibrations, from starts that learned potentials proposed, and r²SCAN+rVV10, optB88-vdW and RPBE are single points on those structures. optB88-vdW is close kin to rev-vdW-DF2, so their agreement shows little, and RPBE has no dispersion, so it binds large fragments too weakly. A star marks what is adsorbed. Each fragment is alone in its cell on a clean face, where a film that grows is crowded and rough. Energies are electronic, with no zero-point energy unless they say so. The slab is Ir80, with its lowest 48 atoms held, in a cell of 1.19 nm² by 25 Å, with a dipole correction. Its k-mesh is 2×2 shifted for structures and 3×3 shifted for energies, which are extrapolated from a Gaussian smearing of 0.2 eV. Each energy had a search for lower electronic states. rev-vdW-DF2's also tested for a magnet, and the other methods have spin only where it found one. Free molecules and solids were relaxed in rev-vdW-DF2 too, in cells and meshes of their own, and each method has one cutoff for them and the slab. Atoms count as bonded within 1.22 times the sum of their covalent radii plus 0.1 Å, and hollows of different stacking aren't told apart. Wavenumbers are with the slab held still, so by the reduced mass the stretch of a bond to one of its atoms is too low, by up to about half where that atom is much the lighter.", "search": "The learned potential PET-MAD relaxed 112 starts, which were made by docking it at random sites. It then tried 96 changes to the lowest. Another learned potential relaxed 144 more starts. DFT relaxed 2 of the proposed structures.", "known_errors": ["Against 9 binding energies of H, O and small molecules on Ru, Rh and Ir, derived from measurements, the mean absolute error was 0.33 eV (29% of the mean size) in rev-vdW-DF2, 0.49 (43%) in r²SCAN+rVV10, 0.33 (29%) in optB88-vdW and 0.29 (25%) in RPBE. In rev-vdW-DF2, all of them were too strong. RPBE's error is mostly that of NH₃ and two alkanes, which it binds too weakly or not at all. In rev-vdW-DF2, 7 differences between them of over 0.2 eV (0.61 on average) were 25% off, and 100% had the right sign. So rev-vdW-DF2 missed our pass mark (0.2 eV and 25%, with differences under 50% off and 85% right in sign). Trends between faces are barely tested. No measured case had a halogen, a precursor or a large ligand, or was on Mo or a compound.", "A random 75 early fragments were searched again, about three times as hard and from another seed. In rev-vdW-DF2 that found a state over 0.1 eV lower (3% of a mean formation energy) in 6 of them, by at most 0.8 eV. The larger ones among them had had about 50 to 65 starts on PET-MAD, where later ones have 112."], "first_starts_that_became_something_else_on_PET-MAD": {"cyclo[CCCCH2CCCH2CH2]* + H*": 8, "cyclo[CCCH2CH2CCCHCH]* + H*": 1}, "formation_energy_eV": {"reaction": "8 CH4(g) → cyclo[CCCH2CH2CCCH2CH]* + 12.5 H2(g)", "rev-vdW-DF2": 6.33, "r²SCAN+rVV10": 7.09, "optB88-vdW": 6.56, "RPBE": 9.31, "range": "2.98 eV, 41% of their mean size (0.76 eV without RPBE)", "signs": "agree"}, "in_rev-vdW-DF2": {"bonded": "C to 2 Ir (×4); C to 1 Ir", "bonds_to_the_slab_Å": {"C1–Ir(s)": [2.08, 2.15], "C2–Ir(s)": [2.12, 2.13], "C9–Ir(s)": [2.1, 2.12], "C10–Ir(s)": [2.1, 2.19], "C14–Ir(s)": [2.16]}, "own_bonds_Å": {"C1–C2": 1.46, "C2–C3": 1.53, "C3–C6": 1.59, "C6–C9": 1.52, "C9–C10": 1.45, "C10–C11": 1.53, "C1–C14": 1.45, "C11–C14": 1.54}, "bader_charge_e": -0.63, "bader_charges_e": {"C1": -0.23, "C2": -0.2, "C3": 0.04, "C6": 0.04, "C9": -0.22, "C10": -0.22, "C11": 0.05, "C14": -0.08}, "work_function_eV": {"clean": 5.81, "with_it": 4.86}, "d_band_centre_of_the_bonded_atoms_when_clean_eV": -2.02, "largest_move_of_a_slab_atom_Å": 0.16, "wavenumbers_cm-1": "164 199 214 242 287 326 346 383 401 436 457 569 584 619 674 702 783 820 828 851 855 925 964 996 1035 1045 1090 1142 1169 1194 1197 1243 1262 1265 1306 1410 1416 1435 2924 2929 2934 2989 2999 3005 3044", "poses_and_their_eV_above_it_on_the_structures_mesh": [["C to 2 Ir (×4); C to 1 Ir", 0.0], ["C to 2 Ir (×4); C to 1 Ir", 0.34]], "structure_Å": "C1 0.00 0.00 1.55; C2 -1.46 0.10 1.58; C3 -2.14 0.63 2.85; H4 -3.14 0.19 2.95; H5 -1.55 0.35 3.74; C6 -2.30 2.22 2.77; H7 -1.96 2.68 3.71; H8 -3.37 2.45 2.65; C9 -1.54 2.77 1.57; C10 -0.09 2.85 1.59; C11 0.67 2.23 2.76; H12 1.62 2.75 2.93; H13 0.10 2.23 3.71; C14 0.99 0.84 2.19; H15 1.96 0.40 2.44; Ir(s) 0.64 -1.33 0.09; Ir(s) 0.74 1.44 0.13; Ir(s) -2.10 -1.28 0.10; Ir(s) -2.06 1.41 0.02; Ir(s) -2.11 4.13 0.08; Ir(s) 0.63 4.13 0.10"}, "run_times": ["a search for a fragment's poses with the learned potential PET-MAD (95 atoms): 621 s on 16 vCPUs (AMD EPYC).", "relaxations with a learned potential, and not DFT (95 atoms): 23 s on one shared H100.", "rev-vdW-DF2 relaxation of a slab, 3 runs (80 to 95 atoms): 58 to 157 s each on 16 vCPUs (AMD EPYC, Intel Xeon).", "rev-vdW-DF2 single point on a slab, with a search for lower electronic states, 3 runs (80 to 95 atoms): 29 to 1,224 s each on 16 vCPUs (AMD EPYC, Intel Xeon).", "r²SCAN+rVV10 single point on a slab, with a search for lower electronic states, 2 runs (80 to 95 atoms): 193 to 393 s each on 16 vCPUs (AMD EPYC, Intel Xeon).", "optB88-vdW single point on a slab, with a search for lower electronic states, 2 runs (80 to 95 atoms): 49 to 98 s each on 16 vCPUs (AMD EPYC).", "RPBE single point on a slab, with a search for lower electronic states, 2 runs (80 to 95 atoms): 56 to 91 s each on 16 vCPUs (AMD EPYC).", "rev-vdW-DF2 force constants of an adsorbate by finite differences in the DFT code, 3 runs (95 atoms): 623 to 1,382 s each on 16 vCPUs (AMD EPYC, Intel Xeon)."]}